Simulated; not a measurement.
{"material": "amorphous Sc₂Ti₂O₇ on monolayer MoS₂", "family": "amorphous insulators on monolayer channels", "design": {"channel": "MoS2", "host": "Ti", "guest": "Sc", "share": 0.5, "nitrogen": 0}, "what": "one periodic stack of amorphous Sc₂Ti₂O₇ and monolayer MoS₂, with two interfaces", "formula": "Mo12Sc22Ti22H8O81S24", "method": "A stack is periodic, with one perfect trigonal prismatic sheet of 12 formula units between the two faces of a film of the insulator. The film was melted and quenched alone by the learned potential PET-MAD, with every mass set to 25 u, and four hydrogens on each face, which extra anions balance (two H₂O in an oxide). Restraints kept it within 21 Å, the anions apart, and each hydrogen on an anion near its face. That potential, with D3's dispersion, laid the sheet on the film and set the stack's height. Then r²SCAN+rVV10 relaxed its atoms for up to about eight steps at Γ, and r²SCAN at one other k-point lined up the sheet and the film's middle by the potentials at their atoms. The insulator's edges are medians over 6 cells of the glass alone, which PET-MAD quenched and r²SCAN relaxed. They are from PBE0 with 1/ε∞ of exact exchange, in one snapshot of PET-MAD's zero-point and 300 K vibrations. The sheet is cut from the 2H crystal, as r²SCAN+rVV10 relaxes that. Its edges are the free sheet's in HSE06, each moved as spin–orbit coupling moves r²SCAN's. The code is our DFT code, but for the crystal, the spin–orbit shifts and the glass's ε∞, which are VASP's.", "check_against_measurements": {"summary": "This method failed its check, against 20 barriers for holes by photoemission on MoS₂ and WS₂ of one or more layers. A change of insulator was 1.31 eV off (root mean square), where 0.5 was allowed and predicting no change gives 1.28. The values were 1.0 eV off, and the worst, one each of TiO₂ and ZnO, 2.5 eV. Three changes of channel on silica were 0.95 eV off, against 0.57. Six conduction edges by internal photoemission were from 0.4 eV too low to 1.4 eV too high. These figures are from before hydrogen was tethered to the anions in the melt. The channel's gap, which the barrier for electrons subtracts, is unchecked, as are the density, the permittivity and the bonds.", "properties": {}}, "caveats": ["The barriers rest on the dipoles of the film's faces, which the potential and the assumed amount of hydrogen set, and the standard errors leave that out. The potential feels no long-range field, and nothing keeps a film unpolarised. So a stack's barriers are for the film's middle, between faces whose own can differ by 2 eV. An insulator that is grown on a sheet may meet it quite differently, and its screening of the sheet's gap isn't included.", "A stack has a gap if r²SCAN gives it over 0.3 eV at its one k-point. The others are averaged in, and the mean is unsound if they are the majority.", "By our own rule, a cell is partly crystallised if its cations' strongest Bragg peak is over half a perfect crystal's. Glassy ones have 0.15 to 0.4 of it, and some lie between.", "The hybrid's gaps of these glasses can miss those of real films by about 2 eV either way. Silica's is 9.9 eV against a measured 8.9 (Afanas'ev and Stesmans, 2000).", "The quick quench leaves defects in some films, such as molecules of water, or silicon with under four anions."], "against_photoemission": "This very pair wasn't compared. In the check's TiO₂ on monolayer MoS₂, the barrier for holes is within 0.1 eV of one group's measured value. In the check's TiO₂ on multilayer MoS₂, the barrier for holes is 2.49 eV above one group's measured value. Those two groups' measurements conflict by about 2.5 eV, once the calculated change with thickness is allowed for. This design may miss by another amount.", "this_stack": {"electron_barrier_ev": 1.535, "hole_barrier_ev": 1.461, "r2scan_gap_at_one_k_point_ev": 2.122}, "mean_of_all_stacks": {"electron_barrier_ev": 1.314, "hole_barrier_ev": 1.682, "percent_with_a_gap": 100.0}, "partly_crystallised": false, "strongest_bragg_peak_of_the_cations": 0.259, "closest_pair_across_without_hydrogen": {"atoms": "S–O", "angstrom": 2.9}, "hydrogens_on_no_anion": 0, "oxygens_with_two_or_more_hydrogens": 0, "quench_ps": 14.4, "structure_from_learned_potential": {"lattice_angstrom": [[11.0, 0.0, 0.0], [-5.5, 9.526, 0.0], [0.0, 0.0, 24.486]], "sites_fractional": [["Mo", 0.1801, 0.6842, 0.0646], ["S", 0.8465, 0.3513, 0.0009], ["S", 0.8474, 0.3522, 0.1283], ["Mo", 0.3475, 0.0189, 0.0649], ["S", 0.0138, 0.6846, 0.0009], ["S", 0.0137, 0.6851, 0.128], ["Mo", 0.1793, 0.1849, 0.0645], ["S", 0.8478, 0.852, 0.0002], ["S", 0.8479, 0.854, 0.1261], ["Mo", 0.3463, 0.5177, 0.0636], ["S", 0.0136, 0.1858, 0.0005], ["S", 0.0122, 0.185, 0.1276], ["Mo", 0.5141, 0.8518, 0.0638], ["S", 0.1793, 0.518, 0.0007], ["S", 0.1803, 0.5174, 0.1276], ["Mo", 0.5143, 0.3513, 0.0646], ["S", 0.1787, 0.0177, 0.0019], ["S", 0.1797, 0.0186, 0.1282], ["Mo", 0.68, 0.6848, 0.0634], ["S", 0.3473, 0.3503, 0.0007], ["S", 0.3471, 0.352, 0.1276], ["Mo", 0.8465, 0.0194, 0.0635], ["S", 0.5133, 0.6849, 0.0001], ["S", 0.5128, 0.685, 0.1264], ["Mo", 0.6811, 0.1852, 0.0648], ["S", 0.3467, 0.8515, 0.0013], ["S", 0.348, 0.8518, 0.1279], ["Mo", 0.8477, 0.5178, 0.0644], ["S", 0.5153, 0.1855, 0.0017], ["S", 0.5143, 0.1857, 0.1285], ["Mo", 0.0137, 0.8511, 0.0644], ["S", 0.6809, 0.5171, 0.0007], ["S", 0.682, 0.5199, 0.1274], ["Mo", 0.0129, 0.3514, 0.0642], ["S", 0.6796, 0.019, 0.0006], ["S", 0.6803, 0.0177, 0.1276], ["O", 0.893, 0.1252, 0.6461], ["O", 0.3736, 0.5351, 0.8219], ["Sc", 0.755, 0.1924, 0.4384], ["O", 0.4924, 0.6265, 0.5811], ["O", 0.7407, 0.8594, 0.6998], ["O", 0.8742, 0.2634, 0.3696], ["O", 0.4557, 0.9678, 0.8328], ["O", 0.8327, 0.5721, 0.7266], ["O", 0.1995, 0.7106, 0.7651], ["O", 0.0293, 0.0827, 0.3355], ["Ti", 0.8641, 0.7631, 0.547], ["Ti", 0.4305, 0.8777, 0.6137], ["Sc", 0.7771, 0.3814, 0.5464], ["O", 0.4889, 0.9949, 0.3432], ["Ti", 0.3514, 0.8736, 0.7644], ["O", 0.2069, 0.4778, 0.6392], ["Ti", 0.479, 0.1148, 0.5163], ["Sc", 0.4446, 0.3509, 0.481], ["Ti", 0.977, 0.5678, 0.4299], ["Ti", 0.2522, 0.3452, 0.8078], ["O", 0.6913, 0.9891, 0.423], ["Sc", 0.0611, 0.3557, 0.5047], ["Sc", 0.1539, 0.935, 0.4814], ["O", 0.466, 0.8376, 0.5461], ["O", 0.893, 0.4046, 0.4727], ["O", 0.0153, 0.5794, 0.3553], ["O", 0.5666, 0.7022, 0.4178], ["O", 0.8701, 0.4349, 0.8073], ["Sc", 0.1856, 0.0218, 0.7053], ["O", 0.2833, 0.4076, 0.3434], ["Ti", 0.2803, 0.7431, 0.5082], ["Sc", 0.2568, 0.1781, 0.589], ["Sc", 0.3447, 0.5387, 0.4153], ["Sc", 0.5348, 0.1656, 0.6588], ["O", 0.8207, 0.816, 0.6097], ["O", 0.5822, 0.4375, 0.2526], ["O", 0.3415, 0.9413, 0.4902], ["O", 0.0806, 0.2979, 0.8242], ["Ti", 0.8304, 0.9672, 0.4655], ["Ti", 0.9234, 0.9827, 0.6668], ["O", 0.6705, 0.1564, 0.5209], ["Ti", 0.3947, 0.1121, 0.8365], ["O", 0.2406, 0.7632, 0.5956], ["O", 0.6699, 0.3035, 0.3276], ["Ti", 0.1889, 0.0441, 0.3366], ["Sc", 0.633, 0.9557, 0.7023], ["O", 0.767, 0.1241, 0.8683], ["Sc", 0.5429, 0.7147, 0.5078], ["O", 0.3597, 0.1783, 0.6674], ["Sc", 0.8779, 0.3982, 0.3123], ["Sc", 0.5266, 0.8533, 0.3778], ["O", 0.7207, 0.3221, 0.6272], ["O", 0.2847, 0.0067, 0.7765], ["O", 0.3947, 0.4965, 0.4917], ["O", 0.2115, 0.6782, 0.257], ["O", 0.832, 0.8455, 0.4023], ["O", 0.3718, 0.2007, 0.336], ["O", 0.286, 0.2198, 0.8513], ["O", 0.3054, 0.1495, 0.5063], ["O", 0.0952, 0.8205, 0.6764], ["Sc", 0.4703, 0.4182, 0.3199], ["Sc", 0.6975, 0.44, 0.7871], ["O", 0.92, 0.3125, 0.5693], ["O", 0.6598, 0.5963, 0.8171], ["Sc", 0.0067, 0.5565, 0.7418], ["O", 0.0575, 0.8242, 0.557], ["Ti", 0.5313, 0.6642, 0.7903], ["O", 0.5539, 0.266, 0.8263], ["Ti", 0.4473, 0.3829, 0.6887], ["O", 0.0158, 0.0209, 0.7294], ["O", 0.9162, 0.1551, 0.476], ["Sc", 0.6133, 0.6958, 0.6499], ["Sc", 0.0577, 0.7204, 0.2937], ["Ti", 0.518, 0.1638, 0.3588], ["O", 0.6668, 0.6033, 0.3344], ["O", 0.5151, 0.442, 0.4077], ["O", 0.3947, 0.5263, 0.2538], ["O", 0.5941, 0.3435, 0.713], ["O", 0.2989, 0.3135, 0.7406], ["O", 0.136, 0.4101, 0.4268], ["O", 0.5555, 0.1817, 0.4323], ["O", 0.4259, 0.0669, 0.5876], ["O", 0.6272, 0.5229, 0.6428], ["O", 0.1932, 0.9273, 0.2892], ["O", 0.5021, 0.8216, 0.766], ["Ti", 0.3028, 0.4811, 0.581], ["Ti", 0.6814, 0.6253, 0.4146], ["O", 0.7075, 0.6661, 0.496], ["O", 0.9609, 0.9207, 0.4943], ["O", 0.3765, 0.7277, 0.4517], ["O", 0.1756, 0.296, 0.5517], ["Ti", 0.6268, 0.9665, 0.8265], ["O", 0.111, 0.7141, 0.4686], ["O", 0.3725, 0.374, 0.6202], ["Sc", 0.0638, 0.286, 0.3602], ["O", 0.8818, 0.5556, 0.2604], ["O", 0.9155, 0.7976, 0.2976], ["O", 0.2038, 0.5558, 0.532], ["O", 0.4319, 0.9696, 0.6981], ["O", 0.7239, 0.0842, 0.7677], ["O", 0.9855, 0.5397, 0.6552], ["Ti", 0.2613, 0.5451, 0.2935], ["O", 0.7289, 0.9147, 0.5274], ["O", 0.1647, 0.9679, 0.4004], ["O", 0.3317, 0.0491, 0.9059], ["Ti", 0.8623, 0.9027, 0.3337], ["O", 0.8556, 0.5891, 0.582], ["O", 0.6856, 0.8836, 0.3142], ["O", 0.5746, 0.3263, 0.5272], ["O", 0.9818, 0.3636, 0.7287], ["Sc", 0.894, 0.2671, 0.7994], ["O", 0.4836, 0.7817, 0.6565], ["Ti", 0.7678, 0.4928, 0.6586], ["O", 0.6255, 0.0424, 0.6285], ["O", 0.3547, 0.6695, 0.3461], ["O", 0.515, 0.5737, 0.7235], ["Ti", 0.0648, 0.7184, 0.6177], ["O", 0.8339, 0.594, 0.4251], ["O", 0.6801, 0.7189, 0.2309], ["O", 0.6394, 0.8162, 0.844], ["O", 0.0704, 0.4029, 0.2937], ["Sc", 0.0052, 0.3565, 0.6485], ["Sc", 0.7793, 0.0981, 0.5726], ["Ti", 0.7339, 0.5969, 0.2655], ["O", 0.0948, 0.0435, 0.6296], ["H", 0.2917, 0.7714, 0.2526], ["H", 0.4743, 0.5906, 0.2314], ["H", 0.7353, 0.781, 0.2016], ["H", 0.6567, 0.827, 0.2805], ["H", 0.3379, 0.9699, 0.9187], ["H", 0.2251, 0.1756, 0.8821], ["H", 0.7081, 0.6557, 0.8478], ["H", 0.7892, 0.1238, 0.9063]]}, "structure_after_r2scan": {"lattice_angstrom": [[11.0, 0.0, 0.0], [-5.5, 9.526, 0.0], [0.0, 0.0, 24.486]], "sites_fractional": [["Mo", 0.1834, 0.713, 0.0664], ["S", 0.85, 0.3804, 0.002], ["S", 0.8505, 0.3806, 0.1299], ["Mo", 0.3503, 0.0476, 0.0664], ["S", 0.0179, 0.7146, 0.0024], ["S", 0.017, 0.7134, 0.1303], ["Mo", 0.1835, 0.2138, 0.0661], ["S", 0.8515, 0.8812, 0.002], ["S", 0.85, 0.881, 0.1293], ["Mo", 0.35, 0.5466, 0.0653], ["S", 0.0171, 0.2139, 0.002], ["S", 0.0169, 0.2142, 0.1298], ["Mo", 0.5172, 0.8803, 0.0656], ["S", 0.183, 0.5471, 0.0019], ["S", 0.1838, 0.5458, 0.1295], ["Mo", 0.517, 0.3801, 0.0658], ["S", 0.1829, 0.0471, 0.003], ["S", 0.1839, 0.0479, 0.1304], ["Mo", 0.6836, 0.7138, 0.0652], ["S", 0.3501, 0.3794, 0.0017], ["S", 0.3506, 0.3807, 0.1294], ["Mo", 0.8505, 0.0477, 0.0658], ["S", 0.5169, 0.7136, 0.0013], ["S", 0.5164, 0.7137, 0.1282], ["Mo", 0.6834, 0.2143, 0.0661], ["S", 0.3496, 0.8796, 0.0032], ["S", 0.3509, 0.8801, 0.1301], ["Mo", 0.851, 0.5472, 0.0658], ["S", 0.5167, 0.2135, 0.0025], ["S", 0.517, 0.2143, 0.1302], ["Mo", 0.0174, 0.8807, 0.0665], ["S", 0.684, 0.5467, 0.0018], ["S", 0.6845, 0.5473, 0.129], ["Mo", 0.0168, 0.3804, 0.0657], ["S", 0.6838, 0.0478, 0.0022], ["S", 0.6835, 0.0471, 0.1297], ["O", 0.8792, 0.1138, 0.6501], ["O", 0.3738, 0.5298, 0.8175], ["Sc", 0.7639, 0.1808, 0.4383], ["O", 0.4912, 0.6198, 0.5833], ["O", 0.7389, 0.8502, 0.7026], ["O", 0.8789, 0.2554, 0.3683], ["O", 0.4571, 0.9617, 0.832], ["O", 0.8322, 0.5682, 0.725], ["O", 0.2034, 0.7077, 0.7643], ["O", 0.0301, 0.0737, 0.3384], ["Ti", 0.8704, 0.7589, 0.5496], ["Ti", 0.433, 0.8722, 0.6131], ["Sc", 0.7765, 0.3731, 0.543], ["O", 0.4839, 0.9731, 0.3363], ["Ti", 0.355, 0.8709, 0.7627], ["O", 0.2016, 0.452, 0.6379], ["Ti", 0.4789, 0.1069, 0.5118], ["Sc", 0.4165, 0.3395, 0.4892], ["Ti", 0.9685, 0.5565, 0.4329], ["Ti", 0.2543, 0.3394, 0.8042], ["O", 0.7023, 0.9792, 0.4198], ["Sc", 0.0688, 0.3435, 0.5035], ["Sc", 0.1517, 0.9197, 0.479], ["O", 0.4621, 0.8279, 0.5445], ["O", 0.9032, 0.391, 0.4717], ["O", 0.0012, 0.5693, 0.3584], ["O", 0.5668, 0.6958, 0.4197], ["O", 0.8705, 0.4336, 0.8067], ["Sc", 0.1883, 0.0313, 0.7093], ["O", 0.2948, 0.4022, 0.3348], ["Ti", 0.2778, 0.7303, 0.5071], ["Sc", 0.2598, 0.1552, 0.589], ["Sc", 0.3521, 0.5294, 0.4122], ["Sc", 0.5388, 0.1609, 0.6561], ["O", 0.8254, 0.8125, 0.6117], ["O", 0.5616, 0.4289, 0.2556], ["O", 0.3391, 0.9283, 0.4881], ["O", 0.0835, 0.2932, 0.8209], ["Ti", 0.8292, 0.9528, 0.4673], ["Ti", 0.9217, 0.9779, 0.6706], ["O", 0.6733, 0.1527, 0.5205], ["Ti", 0.3982, 0.1066, 0.8365], ["O", 0.2419, 0.7562, 0.597], ["O", 0.6634, 0.2932, 0.3268], ["Ti", 0.1823, 0.0274, 0.3379], ["Sc", 0.641, 0.9579, 0.6996], ["O", 0.7701, 0.1175, 0.8667], ["Sc", 0.5427, 0.7097, 0.5096], ["O", 0.3624, 0.1681, 0.666], ["Sc", 0.8762, 0.39, 0.3128], ["Sc", 0.5241, 0.8426, 0.3784], ["O", 0.7269, 0.319, 0.6242], ["O", 0.2894, 0.0047, 0.7765], ["O", 0.3962, 0.5046, 0.4937], ["O", 0.1949, 0.6761, 0.2632], ["O", 0.8306, 0.8236, 0.4036], ["O", 0.3689, 0.1756, 0.3442], ["O", 0.2883, 0.2154, 0.8488], ["O", 0.2998, 0.1296, 0.5025], ["O", 0.1053, 0.8279, 0.6782], ["Sc", 0.4742, 0.3889, 0.3298], ["Sc", 0.6977, 0.4364, 0.7852], ["O", 0.9258, 0.3056, 0.5683], ["O", 0.6598, 0.5925, 0.8143], ["Sc", 0.0074, 0.5547, 0.7423], ["O", 0.0669, 0.8327, 0.5605], ["Ti", 0.5321, 0.6604, 0.7866], ["O", 0.5562, 0.2603, 0.8244], ["Ti", 0.4494, 0.3737, 0.6853], ["O", 0.0115, 0.0161, 0.7336], ["O", 0.9141, 0.1411, 0.4799], ["Sc", 0.6167, 0.6904, 0.6506], ["Sc", 0.0449, 0.7156, 0.2976], ["Ti", 0.5196, 0.1405, 0.3573], ["O", 0.6649, 0.5802, 0.3402], ["O", 0.4966, 0.4295, 0.4146], ["O", 0.3786, 0.5626, 0.2342], ["O", 0.5957, 0.3373, 0.7104], ["O", 0.2974, 0.2967, 0.7376], ["O", 0.148, 0.3843, 0.4252], ["O", 0.5603, 0.1508, 0.4295], ["O", 0.4249, 0.0654, 0.5843], ["O", 0.6304, 0.5171, 0.6404], ["O", 0.1766, 0.9225, 0.284], ["O", 0.5046, 0.8182, 0.7635], ["Ti", 0.3068, 0.4708, 0.5801], ["Ti", 0.6777, 0.6142, 0.4197], ["O", 0.7125, 0.672, 0.4979], ["O", 0.964, 0.9136, 0.4945], ["O", 0.3678, 0.7162, 0.4484], ["O", 0.1983, 0.2876, 0.5429], ["Ti", 0.6284, 0.961, 0.8244], ["O", 0.1011, 0.7005, 0.4733], ["O", 0.3799, 0.3595, 0.6146], ["Sc", 0.0716, 0.2811, 0.3553], ["O", 0.8697, 0.5482, 0.2634], ["O", 0.8983, 0.789, 0.2966], ["O", 0.2031, 0.5446, 0.5324], ["O", 0.4375, 0.9669, 0.6967], ["O", 0.7233, 0.083, 0.7664], ["O", 0.9894, 0.5405, 0.6552], ["Ti", 0.2643, 0.5454, 0.2891], ["O", 0.7274, 0.9095, 0.5288], ["O", 0.1428, 0.9201, 0.3953], ["O", 0.3345, 0.044, 0.9065], ["Ti", 0.8581, 0.896, 0.3371], ["O", 0.8607, 0.5863, 0.5797], ["O", 0.6824, 0.872, 0.3155], ["O", 0.5712, 0.3169, 0.5197], ["O", 0.9791, 0.3613, 0.7285], ["Sc", 0.8942, 0.2642, 0.799], ["O", 0.4911, 0.7812, 0.6553], ["Ti", 0.7725, 0.4892, 0.6565], ["O", 0.6238, 0.0384, 0.6253], ["O", 0.3644, 0.6605, 0.3439], ["O", 0.5116, 0.5634, 0.7205], ["Ti", 0.0725, 0.7233, 0.62], ["O", 0.8114, 0.5589, 0.4354], ["O", 0.6625, 0.7057, 0.2333], ["O", 0.6405, 0.8103, 0.8414], ["O", 0.0701, 0.401, 0.2922], ["Sc", 0.9991, 0.3508, 0.6484], ["Sc", 0.7834, 0.0944, 0.5714], ["Ti", 0.7201, 0.5846, 0.2686], ["O", 0.095, 0.05, 0.6335], ["H", 0.2705, 0.7656, 0.2509], ["H", 0.4825, 0.6132, 0.2303], ["H", 0.725, 0.7766, 0.2079], ["H", 0.6513, 0.8118, 0.2826], ["H", 0.3271, 0.9553, 0.9157], ["H", 0.2176, 0.1631, 0.8761], ["H", 0.7115, 0.6567, 0.8435], ["H", 0.791, 0.1138, 0.9046]]}, "definitions": "The barrier for holes is the channel's valence edge less the insulator's, and that for electrons is the insulator's conduction edge less the channel's. By our own rule, the glass's valence edge passes over one filled level for every 20 anions, which in oxides usually puts it 0.2 to 0.7 eV under the highest, and with nitrogen can put it further. Its conduction edge passes over up to as many empty levels that are spread over fewer than ten atoms.", "run_times": ["r²SCAN and HSE06 on the channel in our DFT code, 2 runs (3 to 12 atoms): 8 to 30 s each on 16 vCPUs (AMD EPYC, Intel Xeon).", "melt, quench and vibrations of the glass with PET-MAD, 6 runs (110 atoms): 2,311 to 3,301 s each on 4 vCPUs (AMD EPYC).", "r²SCAN relaxation of the glass in our DFT code, 6 runs (110 atoms): 186 to 826 s each on 16 vCPUs (AMD EPYC, Intel Xeon).", "levels of the glass in our DFT code, once with HSE06 and twice with dielectric-dependent PBE0, 6 runs (110 atoms): 238 to 871 s each on 16 vCPUs (AMD EPYC, Intel Xeon).", "melt and quench of the film with PET-MAD, 16 runs (133 atoms): 945 to 2,440 s each on 4 vCPUs (AMD EPYC, Intel Xeon).", "relaxation of the sheet on the film with PET-MAD and D3, 16 runs (169 atoms): 344 to 1,598 s each on 4 vCPUs (AMD EPYC, Intel Xeon).", "r²SCAN+rVV10 relaxation of the stack in our DFT code, 16 runs (169 atoms): 71 to 302 s each on 16 vCPUs (AMD EPYC, Intel Xeon)."]}